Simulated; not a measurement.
{"formula": "YPdCuSi2", "space_group": "I-4m2", "property": "electron–phonon coupling and superconductivity", "method": {"name": "Harmonic phonons and their coupling to the electrons by linear response in r²SCAN, without spin–orbit coupling, and then the isotropic Eliashberg equations, with an assumed μ* of 0.13, the conventional value (arXiv:cond-mat/9604124), which we take at the phonons' root mean square energy", "program": "dft", "known_error": "In our tests on 39 superconductors it gave 0.3 to 5.5 times the measured transition temperature, and typically 1.3 times, on 20 its λ was typically 1.5 times the value inferred from experiment, and a few metals that hardly superconduct, or don't, got transitions of up to 12 K."}, "notes": ["The mesh of phonons stands for a supercell 11 Å wide. The electrons' smearing of 0.4 eV, with which the phonons were calculated, can hide a weak charge-density wave. For the sums over the Fermi surface, the phonons and their coupling were interpolated onto a much denser mesh.", "A transition temperature of zero means that none was found down to 0.1 K."], "values": {"electron_phonon_coupling_lambda": 0.3, "lambda_by_the_element_that_moves": {"Y": 0.06, "Pd": 0.07, "Cu": 0.06, "Si": 0.1}, "three_lowest_branches_share_of_lambda_percent": 28, "most_strongly_coupled_share_of_the_zone_that_gives_half_of_lambda_percent": 45, "superconducting_temperature_K": 0.0, "superconducting_temperature_at_other_mu_star_K": {"0.10": 0, "0.16": 0}, "superconducting_temperature_anisotropic_K": 0.0, "sommerfeld_coefficient_with_phonon_enhancement_mJ_per_K2_per_mol_of_formula_units": 4.9, "states_of_both_spins_at_fermi_level_per_eV_per_atom": 0.32, "plasma_energy_eV": 5.5, "root_mean_square_fermi_speed_1e6_m_per_s": 0.78, "coupling_weighted_logarithmic_mean_phonon_energy_meV": 20, "coupling_weighted_root_mean_square_phonon_energy_meV": 26, "lambda_times_mean_square_phonon_energy_meV2": 210, "phonon_energy_below_which_half_of_lambda_lies_meV": 17, "highest_phonon_energy_meV": 55}, "structure": {"cell": {"a": 4.034, "c": 10.02}, "sites": [["Y", "2a", 0, 0, 0], ["Pd", "2c", 0, 0.5, 0.25], ["Cu", "2d", 0, 0.5, 0.75], ["Si", "4e", 0, 0, 0.3835]], "relaxed_in": "r²SCAN", "starting_structure": "a calculated one from the Open Quantum Materials Database"}, "ground_state": {"method": "r²SCAN", "program": "dft", "energy_above_hull_meV_per_atom": 0, "magnetic_order": "none"}, "notes_on_the_results": {"notes": ["With an eighth of the points on the mesh for the Fermi surface, λ comes out within 1%. The full mesh's density of states is within 3% of the converged one. The phonons' own mesh wasn't refined. At q = (0.5, 0, 0.5) in the reciprocal axes of the cell that is given, where a distortion would double the primitive cell, the phonons are merely interpolated, so an instability there could be missed."]}, "run_times": {"this_property": ["r²SCAN single point, 2 runs (5 atoms): 4 s (128 k-points) and 12 s (1,125 k-points) on 4 vCPUs (Intel Xeon).", "r²SCAN relaxation (5 atoms, 512 k-points, 3 steps): 13 s on 4 vCPUs (Intel Xeon).", "r²SCAN DFPT electron–phonon coupling with its ground state, Boltzmann resistivity and Eliashberg equations (5 atoms, 432 k-points, 16-point q-mesh, 8,192-point fine k- and q-mesh): 1.7 h on 16 vCPUs (Intel Xeon).", "Together these used 27 vCPU-hours."]}}